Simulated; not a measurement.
{"formula": "LiRhCu6", "space_group": "P-6m2", "property": "electric field gradients and quadrupole couplings", "method": {"name": "r²SCAN", "program": "dft", "known_error": "In our tests on 74 crystals, 83 quadrupole couplings of various elements lay typically 10% from the measured ones, and within 25% four times in five, though small ones can be far off."}, "notes": ["The gradients are for atoms at rest. Vzz is the tensor's principal value of largest size. A coupling is the size of eQVzz/h, for the isotope's tabulated quadrupole moment Q (Stone, IAEA, INDC(NDS)-0833, 2021). A site's number counts its element's sites in the structure's order."], "caution": "Some of these results are doubtful; see the notes after them.", "structure": {"cell": {"a": 5.131, "c": 4.188}, "sites": [["Li", "1a", 0, 0, 0], ["Rh", "1d", "1/3", "2/3", 0.5], ["Cu", "3j", 0.5013, 0.4987, 0], ["Cu", "3k", 0.8304, 0.1696, 0.5]], "relaxed_in": "r²SCAN", "starting_structure": "a calculated one from the Alexandria database"}, "values": {"sites": {"Li": {"Vzz_1e21_V_per_m2": -0.03}, "Rh": {"Vzz_1e21_V_per_m2": 2.68, "asymmetry": 0.0}, "Cu1": {"Vzz_1e21_V_per_m2": 3.57, "asymmetry": 0.49, "Vzz_axis": "at right angles to c (towards a neighbouring Li)", "isotope": "63Cu", "quadrupole_coupling_size_MHz": 19.0, "highest_NQR_line_MHz": 9.87}, "Cu2": {"Vzz_1e21_V_per_m2": -3.56, "asymmetry": 0.21, "Vzz_axis": "at right angles to c (towards a neighbouring Rh)", "isotope": "63Cu", "quadrupole_coupling_size_MHz": 18.9, "highest_NQR_line_MHz": 9.53}}}, "ground_state": {"method": "r²SCAN", "program": "dft", "energy_above_hull_meV_per_atom": 20, "magnetic_order": "none"}, "notes_on_the_results": {"notes": ["By Löwdin's projections, Cu1's d orbitals hold 9.79 electrons, and dxy + dx²−y² − (dxz + dyz)/2 − dz² is −0.03, with z along the axis of Vzz; Cu2's d orbitals hold 9.79 electrons, and dxy + dx²−y² − (dxz + dyz)/2 − dz² is +0.04, with z along the axis of Vzz. These counts move charge from anions to cations, so they compare only between sites with like neighbours, and to about 0.03 electron. A positive imbalance makes Vzz more positive, but uneven p orbitals, which aren't counted, often outweigh it.", "At Li and Rh, a coarser mesh of k-points may change the gradient by up to a quarter, or by 0.04 × 10²¹ V/m² where it is small.", "At Li the asymmetry comes out as 0.00, and 7Li's coupling and highest NQR line as 0.027 and 0.014 MHz. Only Vzz is given as a value, and it shows only that the gradient is near zero, since in a metal so small a one may be mostly the k-mesh's noise."]}, "run_times": {"this_property": ["r²SCAN single point with electric field gradients (8 atoms, 5,120 k-points): 31 s on 16 vCPUs (Intel Xeon).", "r²SCAN single point with electric field gradients (8 atoms, 2,205 k-points): 58 s on 4 vCPUs (Intel Xeon).", "r²SCAN single point (8 atoms, 1,200 k-points): 53 s on 4 vCPUs (Intel Xeon).", "Together these used 16 vCPU-minutes."]}}